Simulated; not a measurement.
{"formula": "KZnAs", "space_group": "P6_3/mmc", "property": "band gap", "method": {"name": "HSE06, without phonons or spin–orbit coupling, but for the values that name the coupling", "program": "dft", "known_error": "In our tests on 150 semiconductors to which it gave 1 to 4 eV, HSE06 missed the measured gap by 0.3 eV on average, and was up to about 1 eV too narrow in ionic ones."}, "notes": ["In our tests on 16 gaps under 4 eV, HSE06 with the coupling was 0.2 eV narrower than measured on average, and it can be 1 eV narrower in an ionic crystal."], "structure": {"cell": {"a": 4.196, "c": 10.109}, "sites": [["K", "2a", 0, 0, 0], ["Zn", "2c", "1/3", "2/3", 0.25], ["As", "2d", "1/3", "2/3", 0.75]], "relaxed_in": "r²SCAN+rVV10", "starting_structure": "a measured one from the Crystallography Open Database"}, "values": {"band_gap_eV": 1.24, "gap_type": "direct", "valence_top_at": "Γ", "conduction_bottom_at": "Γ", "least_direct_gap_eV": 1.24, "band_gap_with_spin_orbit_eV": 1.16}, "ground_state": {"method": "r²SCAN+rVV10", "program": "dft", "energy_above_hull_meV_per_atom": 0, "band_gap_eV": 0.88, "magnetic_order": "none"}, "notes_on_the_results": {"notes": ["The gap with spin–orbit coupling is HSE06's, less the 0.08 eV that the coupling takes from the gap in r²SCAN on this structure."]}, "run_times": {"this_property": ["HSE06 single point with band energies (6 atoms, 147 k-points, bands at 1 k-point): 20 s on 16 vCPUs (Intel Xeon).", "r²SCAN single point, 2 runs (6 atoms): 6 s (108 k-points) and 9 s (324 k-points) on 4 vCPUs (AMD EPYC).", "r²SCAN single point with band energies, 2 runs (6 atoms, 192 k-points): 5 s (bands at 3 k-points) and 15 s (bands at 104 k-points) on 4 vCPUs (AMD EPYC).", "r²SCAN+SOC single point with band energies (6 atoms, 147 k-points, with a search for the band edges over many further k-points): 6 s on 16 vCPUs (AMD EPYC).", "Together these used 9.3 vCPU-minutes.", "Of these, the runs added for a study of the band edges with spin–orbit coupling (methods run: r²SCAN, r²SCAN+SOC) used 3.9 vCPU-minutes.", "A calculation may also rest on runs that weren't added for it."]}}